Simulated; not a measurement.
{"material": "amorphous Si₀.₈In₀.₂O₁.₉ on 4H-SiC", "family": "amorphous insulators on GaN and silicon carbide", "design": {"channel": "4H-SiC", "host": "Si", "guest": "In", "share": 0.2, "nitrogen": 0}, "what": "one periodic stack of amorphous Si₀.₈In₀.₂O₁.₉ and 4H-SiC(0001), with two interfaces", "formula": "In8C120H24O88Si152", "method": "Quenched from the melt with the learned potential PET-MAD, and partly relaxed in r²SCAN with the channel's inner planes held. The barriers use this stack's line-up, HSE06 edges for the channel, and dielectric-dependent PBE0 edges for the vibrating glass. The channel is two mirrored halves, whose backs are capped with hydrogen and face each other across a gap.", "check_against_measurements": {"summary": "Barriers for holes were compared with 18 photoemission values from three groups, mostly of simple oxides on GaN. A change of insulator within one group's values was 0.63 eV off, against 1.03 eV for predicting no change, but among the metal oxides alone it was hardly better than predicting no change. Barriers for electrons failed the same check (1.6 eV off, no better than no change), and oxynitrides, the interface's own dipole and the other properties are unchecked.", "properties": {"barrier for holes": {"bar": "missed, with an error in a change of 0.63 eV, where 0.5 was allowed and predicting no change gives 1.03", "least_change_taken_as_resolved": "0.65 eV"}}, "failed": {"barrier for electrons": "an error in a change of 1.63 eV, against a bar of 0.50 and 1.60 for predicting no change"}}, "known_limit": "Against 12 measured cases on GaN and SiC, ten of this method's conduction edges were within about 0.8 eV, as often high as low. MgO's was about 3 eV too low, and that of an oxide of Al and Ti 1.5 eV too high. So a change in the barrier for electrons between insulators was no better than predicting none.", "caveats": ["By our own rule, a cell is partly crystallised if its cations' strongest Bragg peak is over half a perfect crystal's. Glassy ones have 0.15 to 0.4 of it, and some lie between.", "The hybrid's gaps of these glasses can miss those of real films by about 2 eV either way. Silica's is 9.9 eV against a measured 8.9 (Afanas'ev and Stesmans, 2000), and MgO's barriers on GaN are 2.3 eV for holes and 0.1 for electrons, against a measured 1.2 and 2.8 (Supardan and colleagues, 2019)."], "against_photoemission": "This very pair wasn't compared. In the check's SiO₂ on 4H-SiC, the insulator's conduction edge over the channel's valence edge is 0.13 eV above one group's measured value, and the barrier for holes is 0.88 eV above one group's measured value. This design may miss by another amount.", "quench_ps": 13.8, "partly_crystallised": false, "strongest_bragg_peak_of_the_cations": 0.23, "barriers_ev": {"electrons": 0.68, "holes": 3.275}, "r2scan_gap_at_one_k_point_ev": 0.249, "largest_force_left_ev_angstrom": 1.22, "structure_from_learned_potential": {"lattice_angstrom": [[9.228, 5.328, 0.0], [-9.228, 5.328, 0.0], [0.0, 0.0, 47.187]], "sites_fractional": [["Si", 0.0022, 0.5065, 0.5784], ["Si", 0.1672, 0.8385, 0.5791], ["Si", 0.0014, 0.0043, 0.5827], ["Si", 0.1744, 0.3423, 0.5826], ["Si", 0.3316, 0.6721, 0.5795], ["Si", 0.3306, 0.1666, 0.5824], ["Si", 0.496, 0.4979, 0.5805], ["Si", 0.6636, 0.8336, 0.5826], ["Si", 0.5003, 0.0059, 0.5824], ["Si", 0.6672, 0.3345, 0.5811], ["Si", 0.8296, 0.6657, 0.583], ["Si", 0.8406, 0.1747, 0.5801], ["C", 0.1681, 0.6725, 0.565], ["C", 0.3353, 0.0037, 0.5672], ["C", 0.167, 0.1719, 0.5681], ["C", 0.3351, 0.506, 0.5671], ["C", 0.5006, 0.8386, 0.5682], ["C", 0.4987, 0.333, 0.5674], ["C", 0.6643, 0.6676, 0.5683], ["C", 0.8321, 0.001, 0.5686], ["C", 0.6686, 0.1681, 0.5678], ["C", 0.8328, 0.5023, 0.567], ["C", 0.9972, 0.8345, 0.5682], ["C", 0.007, 0.3402, 0.5669], ["Si", 0.167, 0.6677, 0.5264], ["Si", 0.334, 0.001, 0.5277], ["Si", 0.1667, 0.1678, 0.5283], ["Si", 0.3333, 0.5005, 0.5275], ["Si", 0.5004, 0.8347, 0.5279], ["Si", 0.4995, 0.333, 0.5279], ["Si", 0.6664, 0.6669, 0.5282], ["Si", 0.833, 0.9997, 0.5283], ["Si", 0.6666, 0.1666, 0.5279], ["Si", 0.8329, 0.5007, 0.5276], ["Si", 0.9989, 0.8333, 0.5281], ["Si", 0.0018, 0.3343, 0.5274], ["C", 0.1667, 0.5, 0.5142], ["C", 0.3333, 0.8333, 0.5142], ["C", 0.1667, 1.0, 0.5142], ["C", 0.3333, 0.3333, 0.5142], ["C", 0.5, 0.6667, 0.5142], ["C", 0.5, 0.1667, 0.5142], ["C", 0.6667, 0.5, 0.5142], ["C", 0.8333, 0.8333, 0.5142], ["C", 0.6667, 1.0, 0.5142], ["C", 0.8333, 0.3333, 0.5142], ["C", 0.0, 0.6667, 0.5142], ["C", 0.0, 0.1667, 0.5142], ["Si", 0.1667, 0.5, 0.474], ["Si", 0.3333, 0.8333, 0.474], ["Si", 0.1667, 1.0, 0.474], ["Si", 0.3333, 0.3333, 0.474], ["Si", 0.5, 0.6667, 0.474], ["Si", 0.5, 0.1667, 0.474], ["Si", 0.6667, 0.5, 0.474], ["Si", 0.8333, 0.8333, 0.474], ["Si", 0.6667, 1.0, 0.474], ["Si", 0.8333, 0.3333, 0.474], ["Si", 0.0, 0.6667, 0.474], ["Si", 0.0, 0.1667, 0.474], ["C", 0.1667, 0.6667, 0.4607], ["C", 0.3333, 0.0, 0.4607], ["C", 0.1667, 0.1667, 0.4607], ["C", 0.3333, 0.5, 0.4607], ["C", 0.5, 0.8333, 0.4607], ["C", 0.5, 0.3333, 0.4607], ["C", 0.6667, 0.6667, 0.4607], ["C", 0.8333, 0.0, 0.4607], ["C", 0.6667, 0.1667, 0.4607], ["C", 0.8333, 0.5, 0.4607], ["C", 0.0, 0.8333, 0.4607], ["C", 0.0, 0.3333, 0.4607], ["Si", 0.1667, 0.6667, 0.4207], ["Si", 0.3333, 0.0, 0.4207], ["Si", 0.1667, 0.1667, 0.4207], ["Si", 0.3333, 0.5, 0.4207], ["Si", 0.5, 0.8333, 0.4207], ["Si", 0.5, 0.3333, 0.4207], ["Si", 0.6667, 0.6667, 0.4207], ["Si", 0.8333, 0.0, 0.4207], ["Si", 0.6667, 0.1667, 0.4207], ["Si", 0.8333, 0.5, 0.4207], ["Si", 0.0, 0.8333, 0.4207], ["Si", 0.0, 0.3333, 0.4207], ["C", 1.0, 0.5, 0.4075], ["C", 0.1667, 0.8333, 0.4075], ["C", 0.0, 0.0, 0.4075], ["C", 0.1667, 0.3333, 0.4075], ["C", 0.3333, 0.6667, 0.4075], ["C", 0.3333, 0.1667, 0.4075], ["C", 0.5, 0.5, 0.4075], ["C", 0.6667, 0.8333, 0.4075], ["C", 0.5, 1.0, 0.4075], ["C", 0.6667, 0.3333, 0.4075], ["C", 0.8333, 0.6667, 0.4075], ["C", 0.8333, 0.1667, 0.4075], ["Si", 1.0, 0.5, 0.3673], ["Si", 0.1667, 0.8333, 0.3673], ["Si", 0.0, 0.0, 0.3673], ["Si", 0.1667, 0.3333, 0.3673], ["Si", 0.3333, 0.6667, 0.3673], ["Si", 0.3333, 0.1667, 0.3673], ["Si", 0.5, 0.5, 0.3673], ["Si", 0.6667, 0.8333, 0.3673], ["Si", 0.5, 1.0, 0.3673], ["Si", 0.6667, 0.3333, 0.3673], ["Si", 0.8333, 0.6667, 0.3673], ["Si", 0.8333, 0.1667, 0.3673], ["C", 0.1667, 0.6667, 0.354], ["C", 0.3333, 0.0, 0.354], ["C", 0.1667, 0.1667, 0.354], ["C", 0.3333, 0.5, 0.354], ["C", 0.5, 0.8333, 0.354], ["C", 0.5, 0.3333, 0.354], ["C", 0.6667, 0.6667, 0.354], ["C", 0.8333, 0.0, 0.354], ["C", 0.6667, 0.1667, 0.354], ["C", 0.8333, 0.5, 0.354], ["C", 0.0, 0.8333, 0.354], ["C", 0.0, 0.3333, 0.354], ["H", 0.1667, 0.6667, 0.3313], ["H", 0.3333, 0.0, 0.3313], ["H", 0.1667, 0.1667, 0.3313], ["H", 0.3333, 0.5, 0.3313], ["H", 0.5, 0.8333, 0.3313], ["H", 0.5, 0.3333, 0.3313], ["H", 0.6667, 0.6667, 0.3313], ["H", 0.8333, 0.0, 0.3313], ["H", 0.6667, 0.1667, 0.3313], ["H", 0.8333, 0.5, 0.3313], ["H", 0.0, 0.8333, 0.3313], ["H", 0.0, 0.3333, 0.3313], ["Si", 0.9991, 0.4999, 0.0002], ["Si", 0.1677, 0.8362, 0.0005], ["Si", 0.0037, 0.0013, 0.0003], ["Si", 0.1688, 0.3373, 0.9995], ["Si", 0.3348, 0.6734, 0.9972], ["Si", 0.3333, 0.1695, 0.9993], ["Si", 0.5038, 0.5037, 0.0004], ["Si", 0.669, 0.8375, 0.9983], ["Si", 0.5002, 0.006, 0.999], ["Si", 0.6695, 0.3345, 0.0011], ["Si", 0.8384, 0.6729, 0.0001], ["Si", 0.8357, 0.1689, 0.0012], ["C", 0.1666, 0.6677, 0.0123], ["C", 0.3335, 0.0022, 0.0133], ["C", 0.1677, 0.1703, 0.0131], ["C", 0.3355, 0.5056, 0.0122], ["C", 0.5017, 0.8379, 0.0119], ["C", 0.5025, 0.3349, 0.0132], ["C", 0.6706, 0.6719, 0.0129], ["C", 0.8358, 0.0019, 0.0127], ["C", 0.6675, 0.1676, 0.014], ["C", 0.834, 0.5032, 0.0134], ["C", 0.0028, 0.8359, 0.0147], ["C", 0.0024, 0.336, 0.014], ["Si", 0.1668, 0.6667, 0.0529], ["Si", 0.3333, 0.0003, 0.0532], ["Si", 0.1668, 0.1673, 0.0531], ["Si", 0.3335, 0.5014, 0.0527], ["Si", 0.5002, 0.834, 0.0524], ["Si", 0.5004, 0.3334, 0.0532], ["Si", 0.6675, 0.668, 0.053], ["Si", 0.8335, 1.0, 0.0531], ["Si", 0.6662, 0.1663, 0.0536], ["Si", 0.8334, 0.5007, 0.0534], ["Si", 0.0006, 0.8338, 0.0538], ["Si", 0.0007, 0.3339, 0.0535], ["C", 0.1667, 0.5, 0.0666], ["C", 0.3333, 0.8333, 0.0666], ["C", 0.1667, 1.0, 0.0666], ["C", 0.3333, 0.3333, 0.0666], ["C", 0.5, 0.6667, 0.0666], ["C", 0.5, 0.1667, 0.0666], ["C", 0.6667, 0.5, 0.0666], ["C", 0.8333, 0.8333, 0.0666], ["C", 0.6667, 1.0, 0.0666], ["C", 0.8333, 0.3333, 0.0666], ["C", 0.0, 0.6667, 0.0666], ["C", 0.0, 0.1667, 0.0666], ["Si", 0.1667, 0.5, 0.1067], ["Si", 0.3333, 0.8333, 0.1067], ["Si", 0.1667, 1.0, 0.1067], ["Si", 0.3333, 0.3333, 0.1067], ["Si", 0.5, 0.6667, 0.1067], ["Si", 0.5, 0.1667, 0.1067], ["Si", 0.6667, 0.5, 0.1067], ["Si", 0.8333, 0.8333, 0.1067], ["Si", 0.6667, 1.0, 0.1067], ["Si", 0.8333, 0.3333, 0.1067], ["Si", 0.0, 0.6667, 0.1067], ["Si", 0.0, 0.1667, 0.1067], ["C", 0.1667, 0.6667, 0.1201], ["C", 0.3333, 0.0, 0.1201], ["C", 0.1667, 0.1667, 0.1201], ["C", 0.3333, 0.5, 0.1201], ["C", 0.5, 0.8333, 0.1201], ["C", 0.5, 0.3333, 0.1201], ["C", 0.6667, 0.6667, 0.1201], ["C", 0.8333, 0.0, 0.1201], ["C", 0.6667, 0.1667, 0.1201], ["C", 0.8333, 0.5, 0.1201], ["C", 0.0, 0.8333, 0.1201], ["C", 0.0, 0.3333, 0.1201], ["Si", 0.1667, 0.6667, 0.1601], ["Si", 0.3333, 0.0, 0.1601], ["Si", 0.1667, 0.1667, 0.1601], ["Si", 0.3333, 0.5, 0.1601], ["Si", 0.5, 0.8333, 0.1601], ["Si", 0.5, 0.3333, 0.1601], ["Si", 0.6667, 0.6667, 0.1601], ["Si", 0.8333, 0.0, 0.1601], ["Si", 0.6667, 0.1667, 0.1601], ["Si", 0.8333, 0.5, 0.1601], ["Si", 0.0, 0.8333, 0.1601], ["Si", 0.0, 0.3333, 0.1601], ["C", 1.0, 0.5, 0.1733], ["C", 0.1667, 0.8333, 0.1733], ["C", 0.0, 0.0, 0.1733], ["C", 0.1667, 0.3333, 0.1733], ["C", 0.3333, 0.6667, 0.1733], ["C", 0.3333, 0.1667, 0.1733], ["C", 0.5, 0.5, 0.1733], ["C", 0.6667, 0.8333, 0.1733], ["C", 0.5, 1.0, 0.1733], ["C", 0.6667, 0.3333, 0.1733], ["C", 0.8333, 0.6667, 0.1733], ["C", 0.8333, 0.1667, 0.1733], ["Si", 1.0, 0.5, 0.2134], ["Si", 0.1667, 0.8333, 0.2134], ["Si", 0.0, 0.0, 0.2134], ["Si", 0.1667, 0.3333, 0.2134], ["Si", 0.3333, 0.6667, 0.2134], ["Si", 0.3333, 0.1667, 0.2134], ["Si", 0.5, 0.5, 0.2134], ["Si", 0.6667, 0.8333, 0.2134], ["Si", 0.5, 1.0, 0.2134], ["Si", 0.6667, 0.3333, 0.2134], ["Si", 0.8333, 0.6667, 0.2134], ["Si", 0.8333, 0.1667, 0.2134], ["C", 0.1667, 0.6667, 0.2268], ["C", 0.3333, 0.0, 0.2268], ["C", 0.1667, 0.1667, 0.2268], ["C", 0.3333, 0.5, 0.2268], ["C", 0.5, 0.8333, 0.2268], ["C", 0.5, 0.3333, 0.2268], ["C", 0.6667, 0.6667, 0.2268], ["C", 0.8333, 0.0, 0.2268], ["C", 0.6667, 0.1667, 0.2268], ["C", 0.8333, 0.5, 0.2268], ["C", 0.0, 0.8333, 0.2268], ["C", 0.0, 0.3333, 0.2268], ["H", 0.1667, 0.6667, 0.2495], ["H", 0.3333, 0.0, 0.2495], ["H", 0.1667, 0.1667, 0.2495], ["H", 0.3333, 0.5, 0.2495], ["H", 0.5, 0.8333, 0.2495], ["H", 0.5, 0.3333, 0.2495], ["H", 0.6667, 0.6667, 0.2495], ["H", 0.8333, 0.0, 0.2495], ["H", 0.6667, 0.1667, 0.2495], ["H", 0.8333, 0.5, 0.2495], ["H", 0.0, 0.8333, 0.2495], ["H", 0.0, 0.3333, 0.2495], ["Si", 0.5407, 0.0277, 0.6504], ["O", 0.4097, 0.7389, 0.7637], ["Si", 0.3423, 0.4583, 0.6431], ["O", 0.33, 0.6859, 0.9631], ["O", 0.0215, 0.8419, 0.9185], ["O", 0.667, 0.3298, 0.6147], ["O", 0.5089, 0.3332, 0.7737], ["O", 0.1127, 0.5728, 0.7587], ["O", 0.7544, 0.8627, 0.6676], ["Si", 0.9573, 0.3563, 0.8969], ["O", 0.0022, 0.0062, 0.6162], ["O", 0.557, 0.7413, 0.7188], ["O", 0.828, 0.715, 0.879], ["In", 0.3877, 0.8522, 0.9342], ["O", 0.8356, 0.045, 0.7106], ["O", 0.1384, 0.2065, 0.9165], ["Si", 0.0951, 0.1829, 0.8831], ["Si", 0.1004, 0.513, 0.6727], ["Si", 0.3898, 0.3524, 0.7915], ["O", 0.331, 0.1759, 0.9656], ["O", 0.3065, 0.7627, 0.718], ["Si", 0.9203, 0.8686, 0.8953], ["O", 0.0444, 1.0, 0.6822], ["O", 0.6465, 0.7383, 0.7712], ["O", 0.5712, 0.1026, 0.8623], ["O", 0.3091, 0.674, 0.6141], ["Si", 0.4877, 0.6832, 0.7855], ["O", 0.3579, 0.4676, 0.923], ["O", 0.4391, 0.2394, 0.8756], ["Si", 0.8354, 0.3253, 0.953], ["O", 0.0255, 0.0116, 0.8759], ["O", 0.4752, 0.7464, 0.8156], ["O", 0.6265, 0.6664, 0.922], ["O", 0.5358, 0.5188, 0.8636], ["Si", 0.5972, 0.245, 0.6928], ["O", 0.8281, 0.7811, 0.7302], ["O", 0.6447, 0.8252, 0.6168], ["Si", 0.6009, 0.7887, 0.6506], ["O", 0.5078, 0.8667, 0.6598], ["O", 0.8664, 0.6954, 0.9655], ["In", 0.1633, 0.1158, 0.646], ["O", 0.2043, 0.3671, 0.6171], ["O", 0.9587, 0.1514, 0.6614], ["O", 0.3905, 0.022, 0.9084], ["Si", 0.9729, 0.8117, 0.7479], ["Si", 0.895, 0.0041, 0.6817], ["O", 0.024, 0.7759, 0.8324], ["O", 0.7601, 0.4338, 0.7464], ["O", 0.4945, 0.0224, 0.9645], ["O", 0.6881, 0.324, 0.9658], ["O", 0.4965, 0.0119, 0.6169], ["Si", 0.6578, 0.6982, 0.738], ["Si", 0.8904, 0.6747, 0.8114], ["In", 0.4823, 0.1944, 0.9372], ["Si", 0.519, 0.5053, 0.9325], ["O", 0.3862, 0.7988, 0.8612], ["Si", 0.1928, 0.3628, 0.9315], ["O", 0.9207, 0.7389, 0.7793], ["O", 0.2317, 0.2431, 0.7779], ["O", 0.0076, 0.9799, 0.966], ["In", 0.9933, 0.4477, 0.835], ["O", 0.5813, 0.5254, 0.733], ["O", 0.4754, 0.477, 0.6151], ["In", 0.9095, 0.4261, 0.77], ["O", 0.6679, 0.3964, 0.6764], ["O", 0.1448, 0.6703, 0.6589], ["O", 0.5078, 0.2601, 0.7199], ["In", 0.6523, 0.4791, 0.6398], ["O", 0.8101, 0.653, 0.6169], ["O", 0.1646, 0.3403, 0.9652], ["O", 0.025, 0.5351, 0.6123], ["O", 0.0567, 0.7491, 0.7295], ["In", 0.2761, 0.3262, 0.7091], ["Si", 0.7379, 0.1011, 0.7267], ["Si", 0.3236, 0.7253, 0.8313], ["O", 0.5029, 0.6137, 0.6556], ["O", 0.7109, 0.1322, 0.6548], ["Si", 0.4084, 0.3505, 0.8577], ["O", 0.237, 0.2982, 0.865], ["Si", 0.1097, 0.0756, 0.7824], ["O", 0.1714, 0.8249, 0.6137], ["O", 0.7418, 0.6504, 0.8256], ["O", 0.2758, 0.829, 0.8133], ["Si", 0.46, 0.8066, 0.7326], ["O", 0.5162, 0.5074, 0.9669], ["O", 0.2061, 0.5584, 0.8289], ["O", 0.9501, 0.3878, 0.6592], ["O", 0.9715, 0.4739, 0.9657], ["O", 0.5678, 0.8814, 0.9156], ["O", 0.9584, 0.0669, 0.791], ["O", 0.0793, 0.9844, 0.7531], ["O", 0.8367, 0.1855, 0.9667], ["Si", 0.8767, 0.2271, 0.6468], ["O", 0.9414, 0.4592, 0.8748], ["Si", 0.42, 0.0773, 0.8739], ["O", 0.7233, 0.2189, 0.7076], ["Si", 0.1397, 0.6557, 0.7292], ["O", 0.8843, 0.5192, 0.8085], ["O", 0.8316, 0.9227, 0.9154], ["Si", 0.6721, 0.8314, 0.9292], ["O", 0.2331, 0.4869, 0.6651], ["O", 0.5714, 0.9787, 0.7331], ["O", 0.409, 0.5102, 0.7872], ["O", 0.154, 0.8375, 0.9651], ["O", 0.6763, 0.8464, 0.9641], ["In", 0.605, 0.9429, 0.8481], ["Si", 0.6898, 0.6726, 0.8573], ["O", 0.7099, 0.0388, 0.8099], ["Si", 0.849, 0.1313, 0.7917], ["O", 0.4821, 0.1036, 0.6729], ["Si", 0.164, 0.6791, 0.6255], ["O", 0.9695, 0.2297, 0.8788], ["O", 0.3202, 0.1493, 0.6159], ["O", 0.1004, 0.4308, 0.9173], ["O", 0.3352, 0.3213, 0.6607], ["O", 0.9405, 0.3028, 0.8013], ["O", 0.1766, 0.0156, 0.8058], ["O", 0.8759, 0.2061, 0.6132], ["O", 0.8215, 0.3032, 0.9195], ["O", 0.4082, 0.3218, 0.824], ["Si", 0.5943, 0.3871, 0.7439], ["O", 0.8168, 0.1683, 0.7578], ["Si", 0.1903, 0.9042, 0.8271], ["Si", 0.0097, 0.8397, 0.9522], ["O", 0.5669, 0.3948, 0.9218], ["O", 0.2701, 0.9841, 0.8561], ["O", 0.0722, 0.5249, 0.7056], ["O", 0.6839, 0.8175, 0.8598]]}, "structure_after_r2scan": {"lattice_angstrom": [[9.228, 5.328, 0.0], [-9.228, 5.328, 0.0], [0.0, 0.0, 47.187]], "sites_fractional": [["Si", 0.9987, 0.5017, 0.5782], ["Si", 0.1653, 0.8337, 0.5794], ["Si", 0.9978, 0.9971, 0.582], ["Si", 0.1671, 0.3331, 0.5807], ["Si", 0.3292, 0.6663, 0.5792], ["Si", 0.3292, 0.1629, 0.5823], ["Si", 0.493, 0.4945, 0.5802], ["Si", 0.6621, 0.8283, 0.5824], ["Si", 0.4993, 0.0002, 0.5818], ["Si", 0.6658, 0.3291, 0.581], ["Si", 0.8278, 0.661, 0.5826], ["Si", 0.8367, 0.168, 0.5793], ["C", 0.1665, 0.6684, 0.5655], ["C", 0.3337, 0.0001, 0.5681], ["C", 0.1651, 0.1659, 0.5682], ["C", 0.3315, 0.5001, 0.5676], ["C", 0.4988, 0.8329, 0.5688], ["C", 0.4973, 0.3304, 0.5684], ["C", 0.6618, 0.6629, 0.5689], ["C", 0.8298, 0.9957, 0.5685], ["C", 0.6664, 0.1638, 0.5678], ["C", 0.8301, 0.4979, 0.5672], ["C", 0.9962, 0.8301, 0.5683], ["C", 0.0029, 0.3356, 0.5669], ["Si", 0.1666, 0.6671, 0.5264], ["Si", 0.3334, 0.0002, 0.5276], ["Si", 0.1661, 0.1663, 0.5279], ["Si", 0.3327, 0.4997, 0.5272], ["Si", 0.4999, 0.8335, 0.5278], ["Si", 0.4993, 0.3324, 0.5279], ["Si", 0.6659, 0.6659, 0.528], ["Si", 0.8321, 0.9983, 0.5279], ["Si", 0.6662, 0.1658, 0.5276], ["Si", 0.8322, 0.4997, 0.5274], ["Si", 0.9987, 0.8321, 0.5278], ["Si", 0.0007, 0.3336, 0.527], ["C", 0.1667, 0.5, 0.5142], ["C", 0.3333, 0.8333, 0.5142], ["C", 0.1667, 1.0, 0.5142], ["C", 0.3333, 0.3333, 0.5142], ["C", 0.5, 0.6667, 0.5142], ["C", 0.5, 0.1667, 0.5142], ["C", 0.6667, 0.5, 0.5142], ["C", 0.8333, 0.8333, 0.5142], ["C", 0.6667, 1.0, 0.5142], ["C", 0.8333, 0.3333, 0.5142], ["C", 0.0, 0.6667, 0.5142], ["C", 0.0, 0.1667, 0.5142], ["Si", 0.1667, 0.5, 0.474], ["Si", 0.3333, 0.8333, 0.474], ["Si", 0.1667, 1.0, 0.474], ["Si", 0.3333, 0.3333, 0.474], ["Si", 0.5, 0.6667, 0.474], ["Si", 0.5, 0.1667, 0.474], ["Si", 0.6667, 0.5, 0.474], ["Si", 0.8333, 0.8333, 0.474], ["Si", 0.6667, 1.0, 0.474], ["Si", 0.8333, 0.3333, 0.474], ["Si", 0.0, 0.6667, 0.474], ["Si", 0.0, 0.1667, 0.474], ["C", 0.1667, 0.6667, 0.4607], ["C", 0.3333, 0.0, 0.4607], ["C", 0.1667, 0.1667, 0.4607], ["C", 0.3333, 0.5, 0.4607], ["C", 0.5, 0.8333, 0.4607], ["C", 0.5, 0.3333, 0.4607], ["C", 0.6667, 0.6667, 0.4607], ["C", 0.8333, 0.0, 0.4607], ["C", 0.6667, 0.1667, 0.4607], ["C", 0.8333, 0.5, 0.4607], ["C", 0.0, 0.8333, 0.4607], ["C", 0.0, 0.3333, 0.4607], ["Si", 0.1667, 0.6667, 0.4207], ["Si", 0.3333, 0.0, 0.4207], ["Si", 0.1667, 0.1667, 0.4207], ["Si", 0.3333, 0.5, 0.4207], ["Si", 0.5, 0.8333, 0.4207], ["Si", 0.5, 0.3333, 0.4207], ["Si", 0.6667, 0.6667, 0.4207], ["Si", 0.8333, 0.0, 0.4207], ["Si", 0.6667, 0.1667, 0.4207], ["Si", 0.8333, 0.5, 0.4207], ["Si", 0.0, 0.8333, 0.4207], ["Si", 0.0, 0.3333, 0.4207], ["C", 1.0, 0.5, 0.4075], ["C", 0.1667, 0.8333, 0.4075], ["C", 0.0, 0.0, 0.4075], ["C", 0.1667, 0.3333, 0.4075], ["C", 0.3333, 0.6667, 0.4075], ["C", 0.3333, 0.1667, 0.4075], ["C", 0.5, 0.5, 0.4075], ["C", 0.6667, 0.8333, 0.4075], ["C", 0.5, 1.0, 0.4075], ["C", 0.6667, 0.3333, 0.4075], ["C", 0.8333, 0.6667, 0.4075], ["C", 0.8333, 0.1667, 0.4075], ["Si", 1.0, 0.5, 0.3673], ["Si", 0.1667, 0.8333, 0.3673], ["Si", 0.0, 0.0, 0.3673], ["Si", 0.1667, 0.3333, 0.3673], ["Si", 0.3333, 0.6667, 0.3673], ["Si", 0.3333, 0.1667, 0.3673], ["Si", 0.5, 0.5, 0.3673], ["Si", 0.6667, 0.8333, 0.3673], ["Si", 0.5, 1.0, 0.3673], ["Si", 0.6667, 0.3333, 0.3673], ["Si", 0.8333, 0.6667, 0.3673], ["Si", 0.8333, 0.1667, 0.3673], ["C", 0.1667, 0.6667, 0.354], ["C", 0.3333, 0.0, 0.354], ["C", 0.1667, 0.1667, 0.354], ["C", 0.3333, 0.5, 0.354], ["C", 0.5, 0.8333, 0.354], ["C", 0.5, 0.3333, 0.354], ["C", 0.6667, 0.6667, 0.354], ["C", 0.8333, 0.0, 0.354], ["C", 0.6667, 0.1667, 0.354], ["C", 0.8333, 0.5, 0.354], ["C", 0.0, 0.8333, 0.354], ["C", 0.0, 0.3333, 0.354], ["H", 0.1667, 0.6667, 0.3313], ["H", 0.3333, 0.0, 0.3313], ["H", 0.1667, 0.1667, 0.3313], ["H", 0.3333, 0.5, 0.3313], ["H", 0.5, 0.8333, 0.3313], ["H", 0.5, 0.3333, 0.3313], ["H", 0.6667, 0.6667, 0.3313], ["H", 0.8333, 0.0, 0.3313], ["H", 0.6667, 0.1667, 0.3313], ["H", 0.8333, 0.5, 0.3313], ["H", 0.0, 0.8333, 0.3313], ["H", 0.0, 0.3333, 0.3313], ["Si", 0.9965, 0.4972, 0.0004], ["Si", 0.1659, 0.8337, 0.0005], ["Si", 0.0011, 0.9987, 0.0004], ["Si", 0.1656, 0.334, 0.0001], ["Si", 0.332, 0.6688, 0.9978], ["Si", 0.3305, 0.1671, 0.9995], ["Si", 0.5012, 0.4998, 0.0002], ["Si", 0.6657, 0.8339, 0.9984], ["Si", 0.4988, 0.0036, 0.9995], ["Si", 0.6669, 0.3324, 0.0017], ["Si", 0.8358, 0.6696, 0.0003], ["Si", 0.8336, 0.1663, 0.0016], ["C", 0.1646, 0.6655, 0.0121], ["C", 0.3317, 0.9999, 0.013], ["C", 0.1651, 0.1674, 0.0131], ["C", 0.3338, 0.5019, 0.0121], ["C", 0.4996, 0.8351, 0.0117], ["C", 0.4999, 0.3325, 0.0132], ["C", 0.6676, 0.6687, 0.0125], ["C", 0.8331, 0.9988, 0.0124], ["C", 0.6659, 0.1657, 0.0141], ["C", 0.8322, 0.5013, 0.0135], ["C", 0.001, 0.8336, 0.0145], ["C", 0.0003, 0.3337, 0.0141], ["Si", 0.1662, 0.6662, 0.0529], ["Si", 0.3329, 0.9999, 0.0531], ["Si", 0.1663, 0.1667, 0.0531], ["Si", 0.3334, 0.5008, 0.0527], ["Si", 0.4999, 0.8336, 0.0525], ["Si", 0.5, 0.3329, 0.0533], ["Si", 0.667, 0.6674, 0.0529], ["Si", 0.8332, 0.9996, 0.053], ["Si", 0.666, 0.166, 0.0537], ["Si", 0.8331, 0.5005, 0.0535], ["Si", 0.0004, 0.8334, 0.0538], ["Si", 0.0004, 0.3336, 0.0536], ["C", 0.1667, 0.5, 0.0666], ["C", 0.3333, 0.8333, 0.0666], ["C", 0.1667, 1.0, 0.0666], ["C", 0.3333, 0.3333, 0.0666], ["C", 0.5, 0.6667, 0.0666], ["C", 0.5, 0.1667, 0.0666], ["C", 0.6667, 0.5, 0.0666], ["C", 0.8333, 0.8333, 0.0666], ["C", 0.6667, 1.0, 0.0666], ["C", 0.8333, 0.3333, 0.0666], ["C", 0.0, 0.6667, 0.0666], ["C", 0.0, 0.1667, 0.0666], ["Si", 0.1667, 0.5, 0.1067], ["Si", 0.3333, 0.8333, 0.1067], ["Si", 0.1667, 1.0, 0.1067], ["Si", 0.3333, 0.3333, 0.1067], ["Si", 0.5, 0.6667, 0.1067], ["Si", 0.5, 0.1667, 0.1067], ["Si", 0.6667, 0.5, 0.1067], ["Si", 0.8333, 0.8333, 0.1067], ["Si", 0.6667, 1.0, 0.1067], ["Si", 0.8333, 0.3333, 0.1067], ["Si", 0.0, 0.6667, 0.1067], ["Si", 0.0, 0.1667, 0.1067], ["C", 0.1667, 0.6667, 0.1201], ["C", 0.3333, 0.0, 0.1201], ["C", 0.1667, 0.1667, 0.1201], ["C", 0.3333, 0.5, 0.1201], ["C", 0.5, 0.8333, 0.1201], ["C", 0.5, 0.3333, 0.1201], ["C", 0.6667, 0.6667, 0.1201], ["C", 0.8333, 0.0, 0.1201], ["C", 0.6667, 0.1667, 0.1201], ["C", 0.8333, 0.5, 0.1201], ["C", 0.0, 0.8333, 0.1201], ["C", 0.0, 0.3333, 0.1201], ["Si", 0.1667, 0.6667, 0.1601], ["Si", 0.3333, 0.0, 0.1601], ["Si", 0.1667, 0.1667, 0.1601], ["Si", 0.3333, 0.5, 0.1601], ["Si", 0.5, 0.8333, 0.1601], ["Si", 0.5, 0.3333, 0.1601], ["Si", 0.6667, 0.6667, 0.1601], ["Si", 0.8333, 0.0, 0.1601], ["Si", 0.6667, 0.1667, 0.1601], ["Si", 0.8333, 0.5, 0.1601], ["Si", 0.0, 0.8333, 0.1601], ["Si", 0.0, 0.3333, 0.1601], ["C", 1.0, 0.5, 0.1733], ["C", 0.1667, 0.8333, 0.1733], ["C", 0.0, 0.0, 0.1733], ["C", 0.1667, 0.3333, 0.1733], ["C", 0.3333, 0.6667, 0.1733], ["C", 0.3333, 0.1667, 0.1733], ["C", 0.5, 0.5, 0.1733], ["C", 0.6667, 0.8333, 0.1733], ["C", 0.5, 1.0, 0.1733], ["C", 0.6667, 0.3333, 0.1733], ["C", 0.8333, 0.6667, 0.1733], ["C", 0.8333, 0.1667, 0.1733], ["Si", 1.0, 0.5, 0.2134], ["Si", 0.1667, 0.8333, 0.2134], ["Si", 0.0, 0.0, 0.2134], ["Si", 0.1667, 0.3333, 0.2134], ["Si", 0.3333, 0.6667, 0.2134], ["Si", 0.3333, 0.1667, 0.2134], ["Si", 0.5, 0.5, 0.2134], ["Si", 0.6667, 0.8333, 0.2134], ["Si", 0.5, 1.0, 0.2134], ["Si", 0.6667, 0.3333, 0.2134], ["Si", 0.8333, 0.6667, 0.2134], ["Si", 0.8333, 0.1667, 0.2134], ["C", 0.1667, 0.6667, 0.2268], ["C", 0.3333, 0.0, 0.2268], ["C", 0.1667, 0.1667, 0.2268], ["C", 0.3333, 0.5, 0.2268], ["C", 0.5, 0.8333, 0.2268], ["C", 0.5, 0.3333, 0.2268], ["C", 0.6667, 0.6667, 0.2268], ["C", 0.8333, 0.0, 0.2268], ["C", 0.6667, 0.1667, 0.2268], ["C", 0.8333, 0.5, 0.2268], ["C", 0.0, 0.8333, 0.2268], ["C", 0.0, 0.3333, 0.2268], ["H", 0.1667, 0.6667, 0.2495], ["H", 0.3333, 0.0, 0.2495], ["H", 0.1667, 0.1667, 0.2495], ["H", 0.3333, 0.5, 0.2495], ["H", 0.5, 0.8333, 0.2495], ["H", 0.5, 0.3333, 0.2495], ["H", 0.6667, 0.6667, 0.2495], ["H", 0.8333, 0.0, 0.2495], ["H", 0.6667, 0.1667, 0.2495], ["H", 0.8333, 0.5, 0.2495], ["H", 0.0, 0.8333, 0.2495], ["H", 0.0, 0.3333, 0.2495], ["Si", 0.5444, 0.0148, 0.6496], ["O", 0.4113, 0.7391, 0.7663], ["Si", 0.3227, 0.4277, 0.638], ["O", 0.3243, 0.6755, 0.9634], ["O", 0.0103, 0.8361, 0.9185], ["O", 0.6669, 0.3196, 0.6152], ["O", 0.4567, 0.2898, 0.773], ["O", 0.0866, 0.5254, 0.7589], ["O", 0.7627, 0.8545, 0.6694], ["Si", 0.9459, 0.3523, 0.8982], ["O", 0.9972, 0.9931, 0.616], ["O", 0.5138, 0.6788, 0.7213], ["O", 0.8136, 0.6997, 0.8799], ["In", 0.3727, 0.8438, 0.9366], ["O", 0.841, 0.0364, 0.711], ["O", 0.113, 0.1919, 0.9173], ["Si", 0.0753, 0.1695, 0.8839], ["Si", 0.1026, 0.4982, 0.672], ["Si", 0.3409, 0.3183, 0.7903], ["O", 0.3255, 0.1708, 0.9655], ["O", 0.2846, 0.7309, 0.7207], ["Si", 0.9043, 0.8558, 0.8958], ["O", 0.0467, 0.983, 0.6826], ["O", 0.6119, 0.6782, 0.7738], ["O", 0.5425, 0.0653, 0.8617], ["O", 0.3036, 0.66, 0.6146], ["Si", 0.4514, 0.6408, 0.786], ["O", 0.344, 0.4494, 0.9229], ["O", 0.4212, 0.2166, 0.8714], ["Si", 0.8297, 0.3212, 0.9539], ["O", 0.0062, 0.9995, 0.8758], ["O", 0.437, 0.683, 0.8175], ["O", 0.6106, 0.653, 0.9215], ["O", 0.517, 0.4983, 0.8648], ["Si", 0.5823, 0.2221, 0.6927], ["O", 0.7966, 0.7318, 0.7325], ["O", 0.647, 0.8137, 0.6176], ["Si", 0.6144, 0.7852, 0.6512], ["O", 0.515, 0.8562, 0.6606], ["O", 0.8635, 0.6904, 0.9655], ["In", 0.1574, 0.08, 0.6451], ["O", 0.1842, 0.346, 0.6168], ["O", 0.9625, 0.1398, 0.6615], ["O", 0.3768, 0.0125, 0.9089], ["Si", 0.9449, 0.7634, 0.75], ["Si", 0.9034, 0.9975, 0.6822], ["O", 0.0026, 0.7338, 0.8338], ["O", 0.7225, 0.3908, 0.7517], ["O", 0.4943, 0.0193, 0.9644], ["O", 0.6832, 0.3218, 0.966], ["O", 0.4989, 0.0016, 0.617], ["Si", 0.6299, 0.6512, 0.741], ["Si", 0.8682, 0.6277, 0.8137], ["In", 0.4792, 0.1868, 0.9385], ["Si", 0.5066, 0.4909, 0.9322], ["O", 0.3528, 0.745, 0.8625], ["Si", 0.1794, 0.3509, 0.9322], ["O", 0.8936, 0.6873, 0.7809], ["O", 0.1819, 0.1971, 0.7797], ["O", 0.0036, 0.9752, 0.9659], ["In", 0.9589, 0.387, 0.838], ["O", 0.5477, 0.4767, 0.7312], ["O", 0.464, 0.4734, 0.6162], ["In", 0.8845, 0.3828, 0.7725], ["O", 0.6316, 0.3799, 0.6787], ["O", 0.1451, 0.6555, 0.6592], ["O", 0.4834, 0.2175, 0.7202], ["In", 0.663, 0.4736, 0.6389], ["O", 0.8125, 0.6487, 0.6171], ["O", 0.1552, 0.3328, 0.9657], ["O", 0.0189, 0.5292, 0.6125], ["O", 0.0252, 0.7002, 0.7306], ["In", 0.4233, 0.4617, 0.6943], ["Si", 0.7295, 0.079, 0.7255], ["Si", 0.2887, 0.6736, 0.8326], ["O", 0.5239, 0.6097, 0.66], ["O", 0.7134, 0.1225, 0.656], ["Si", 0.388, 0.3344, 0.8574], ["O", 0.2197, 0.2823, 0.8664], ["Si", 0.0718, 0.0262, 0.7842], ["O", 0.1712, 0.8196, 0.6148], ["O", 0.722, 0.6086, 0.8276], ["O", 0.2523, 0.7875, 0.8149], ["Si", 0.4411, 0.78, 0.7335], ["O", 0.5111, 0.4957, 0.9664], ["O", 0.1681, 0.5093, 0.8283], ["O", 0.9557, 0.374, 0.6579], ["O", 0.9665, 0.4695, 0.9658], ["O", 0.547, 0.8642, 0.9156], ["O", 0.9146, 0.0083, 0.7915], ["O", 0.0485, 0.9351, 0.755], ["O", 0.8321, 0.1819, 0.9669], ["Si", 0.8779, 0.2115, 0.6459], ["O", 0.928, 0.4523, 0.8755], ["Si", 0.3982, 0.0542, 0.8743], ["O", 0.7106, 0.2007, 0.7084], ["Si", 0.1159, 0.6148, 0.7302], ["O", 0.8603, 0.4718, 0.8107], ["O", 0.8121, 0.9095, 0.9145], ["Si", 0.6542, 0.8173, 0.9294], ["O", 0.2463, 0.4807, 0.6656], ["O", 0.5651, 0.942, 0.7278], ["O", 0.3539, 0.4694, 0.7796], ["O", 0.1517, 0.8335, 0.9646], ["O", 0.6673, 0.8379, 0.9638], ["In", 0.5668, 0.8991, 0.8493], ["Si", 0.674, 0.6473, 0.8583], ["O", 0.6651, 0.9864, 0.8088], ["Si", 0.8103, 0.0798, 0.7923], ["O", 0.4773, 0.0849, 0.6719], ["Si", 0.1605, 0.6702, 0.6253], ["O", 0.9557, 0.2258, 0.878], ["O", 0.3237, 0.1549, 0.6168], ["O", 0.0901, 0.4223, 0.9177], ["O", 0.3316, 0.3108, 0.6615], ["O", 0.9057, 0.2484, 0.8035], ["O", 0.1479, 0.9737, 0.8072], ["O", 0.8693, 0.189, 0.6129], ["O", 0.8103, 0.2952, 0.9202], ["O", 0.3768, 0.32, 0.8229], ["Si", 0.5579, 0.3333, 0.7458], ["O", 0.7888, 0.131, 0.7583], ["Si", 0.1672, 0.8644, 0.8287], ["Si", 0.0051, 0.8348, 0.9525], ["O", 0.5516, 0.38, 0.9199], ["O", 0.2472, 0.9486, 0.8573], ["O", 0.0686, 0.4947, 0.7051], ["O", 0.6706, 0.7938, 0.8571]]}, "definitions": "The barrier for holes is the channel's valence edge less the insulator's, and that for electrons is the insulator's conduction edge less the channel's. By our own rule, the glass's valence edge passes over one filled level for every 20 anions, which in oxides usually puts it 0.2 to 0.7 eV under the highest, and with nitrogen can put it further. Its conduction edge passes over up to as many empty levels that are spread over fewer than ten atoms.", "run_times": ["r²SCAN and HSE06 on the channel's crystal (8 atoms): 8 s on 16 vCPUs (Intel Xeon).", "melt, quench and vibrations of the glass with PET-MAD, 6 runs (116 atoms): 4,463 to 4,695 s each on 4 vCPUs (AMD EPYC).", "r²SCAN relaxation of the glass in the DFT code, 6 runs (116 atoms): 132 to 743 s each on 16 vCPUs (AMD EPYC, Intel Xeon).", "levels of the glass in the DFT code, once with HSE06 and twice with dielectric-dependent PBE0, 6 runs (116 atoms): 223 to 407 s each on 16 vCPUs (AMD EPYC).", "melt and quench of the insulator on the channel with PET-MAD, 10 runs (296 atoms): 887 to 1,722 s each on 16 vCPUs (AMD EPYC, Intel Xeon).", "r²SCAN relaxation of the stack in the DFT code, 10 runs (392 atoms): 212 to 530 s each on 16 vCPUs (AMD EPYC, Intel Xeon)."]}